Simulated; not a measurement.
{"formula": "HfPd3", "space_group": "P6_3/mmc", "property": "relaxed structure and ground state", "method": {"name": "PBE", "program": "VASP 6.6.1", "in_general": "The crystal is relaxed with density functional theory in VASP, a plane-wave PAW code, using PBE, a GGA functional, with spin. DFT starts from a learned potential's guess (PET-MAD or PET-OMat) where that lies near the starting structure, and from the starting structure too where the guess goes far. A few collinear magnetic orders are tried wherever a moment survives, and the relaxation keeps the starting symmetry unless such an order lowers it. All this is at 0 K, for perfectly ordered crystals, without zero-point energy, spin–orbit coupling, a Hubbard U or long-range dispersion forces. VASP gives the energies, forces and stresses, and our own optimiser moves the atoms and the cell, with the stress corrected for the finite cutoff."}, "structure": {"cell": {"a": 5.665, "c": 9.29}, "sites": [["Hf", "2a", 0, 0, 0], ["Hf", "2c", "1/3", "2/3", 0.25], ["Pd", "6g", 0.5, 0, 0], ["Pd", "6h", 0.8311, 0.6622, 0.25]], "relaxed_in": "PBE", "starting_structure": "a measured one from the Crystallography Open Database", "before_relaxation": {"space_group": "P6_3/mmc", "cell": {"a": 5.595, "c": 9.192}, "sites": [["Hf", "2a", 0, 0, 0], ["Hf", "2c", "1/3", "2/3", 0.25], ["Pd", "6g", 0.5, 0, 0], ["Pd", "6h", 0.833, 0.666, 0.25]]}}, "values": {"volume_Å3_per_atom": 16.14, "density_g_per_cm3": 12.8, "formation_energy_eV_per_atom": -0.871, "band_gap_eV": 0.0, "magnetic_order": "none"}, "measured": ["Measured at an unlisted temperature: a = 5.595 Å and c = 9.192 Å (Transactions of the Metallurgical Society of AIME 215, 976, 1959; COD 1523506). The relaxed volume is 3.6% larger. In the measured cell, the relaxed fractional coordinates put every atom within 0.02 Å of its measured place."], "notes_on_the_results": {"notes": ["Relaxed HfPd₃: space group P6_3/mmc, 16 atoms in the primitive cell, 16.14 Å³ per atom, 12.80 g/cm³", "Neighbours: Hf1 has 12 Pd (6 at 2.83 and 6 at 2.85 Å) [cuboctahedron]. Hf2 has 12 Pd (6 at 2.83 and 6 at 2.84 Å) [anticuboctahedron]. Pd1 has 4 Hf (2 at 2.83 and 2 at 2.84 Å) and 8 Pd at 2.83 Å [cuboctahedron]. Pd2 has 8 Pd (2 at 2.79, 4 at 2.83 and 2 at 2.87 Å) and 4 Hf (2 at 2.83 and 2 at 2.85 Å) [anticuboctahedron].", "Formation energy: −0.871 eV per atom, from hcp Hf (space group P6_3/mmc) and fcc Pd (space group Fm-3m, ferromagnetic in PBE, unlike the real metal).", "Magnetism: no moments. No lower state came from starting with parallel spins.", "Band gap (PBE): none, so it is a metal. Its electrons could fill whole bands, but these overlap the next by at least 0.99 eV. The density of states at the Fermi level, averaged over about 0.1 eV, is 0.16 per eV per atom."]}, "run_times": {"this_calculation": ["VASP, PBE single point, 4 runs (16 atoms): from 74 s (144 k-points, light settings) to 6.1 min (32 k-points, spin-polarised, light settings) on 32 vCPUs (AMD EPYC), summing to 12 min.", "The learned potential PET-OMat, finite-difference Hessian to precondition DFT's relaxation (16 atoms): 8 s on 4 vCPUs (AMD EPYC).", "VASP, PBE relaxation (16 atoms, 108 k-points, 3 steps): 3.8 min on 32 vCPUs (Intel Xeon).", "VASP, PBE single point with band energies (16 atoms, 245 k-points, bands at 64 k-points): 3.6 min on 32 vCPUs (AMD EPYC).", "Together these used 10 vCPU-hours."]}}